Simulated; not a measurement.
{"formula": "C6H6AgClN4O4", "space_group": "P-1", "property": "relaxed structure and formation energy", "method": {"name": "r²SCAN+rVV10", "program": "dft", "known_error": "On molecular and organic crystals with hydrogen in our tests, none with a Hubbard U, it put 14 formation energies 0.1 eV per atom below their measured enthalpies, and made volumes 5% too small, on average. Its competing phases and elements may have used any of our builds. Put on one zero, their energies agreed within 0.13 meV per atom in nine of ten, but about one magnetic run in fifty ended in another state."}, "notes": ["The hull is built from a list of measured and predicted phases of these elements, in the same method. Most of those were relaxed by a learned potential and then loosely by DFT, which in a few left the potential's cell as it was.", "In our tests the cohesive energies of 22 transition metals missed by 0.4 eV per atom on average, and a compound carries its elements' errors in proportion.", "The formation energy leaves out zero-point energy, which matters with so much hydrogen, and in our tests those of compounds rich in N–H bonds lay 0.06 to 0.19 eV per atom below their measured enthalpies.", "An organic compound can lie far above the hull and still keep, since its bonds change only over high barriers.", "The groups are judged by their atoms' distances, and leave out bonds to metals.", "A label such as C1 counts that element's sites, in the structure's order.", "The formation energy is relative to fcc Ag, graphite, O₂ molecules, N₂ molecules, H₂ molecules and Cl₂ molecules.", "Our list of phases has no other structure of this formula, so none was compared.", "r²SCAN+rVV10 puts Cu's and Ag's filled d levels too high, so such a compound's gap is typically 0.6 to 1.1 eV too narrow, and can close."], "structure": {"cell": {"a": 6.6, "b": 7.621, "c": 9.976, "alpha": 82.27, "beta": 74.84, "gamma": 78.73}, "sites": [["Ag", "2i", 0.2459, 0.045, 0.252], ["C", "2i", 0.2373, 0.1036, 0.5588], ["C", "2i", 0.2399, 0.9888, 0.948], ["C", "2i", 0.26, 0.8299, 0.6662], ["C", "2i", 0.2491, 1.0081, 0.688], ["C", "2i", 0.2602, 0.0774, 0.8133], ["C", "2i", 0.2971, 0.2468, 0.8269], ["O", "2i", 0.0801, 0.4186, 0.3008], ["O", "2i", 0.1873, 0.7018, 0.2226], ["O", "2i", 0.344, 0.5069, 0.3875], ["O", "2i", 0.424, 0.4347, 0.1541], ["N", "2i", 0.2426, 0.9917, 0.4657], ["N", "2i", 0.2564, 0.8262, 0.5329], ["N", "2i", 0.261, 0.0963, 0.0365], ["N", "2i", 0.2952, 0.2527, 0.9611], ["H", "2i", 0.2107, 0.8542, 0.9852], ["H", "2i", 0.2257, 0.2461, 0.529], ["H", "2i", 0.2659, 0.7166, 0.4818], ["H", "2i", 0.2755, 0.7084, 0.7343], ["H", "2i", 0.3338, 0.3492, 1.0066], ["H", "2i", 0.3244, 0.3601, 0.7513], ["Cl", "2i", 0.2565, 0.5162, 0.2663]], "relaxed_in": "r²SCAN+rVV10", "before_relaxation": {"source": "a measured one from the Crystallography Open Database", "space_group": "P-1", "cell": {"a": 6.82, "b": 7.797, "c": 10.014, "alpha": 82.88, "beta": 75.66, "gamma": 80.5}, "sites": [["Ag", "2i", 0.2421, 0.0331, 0.2491], ["C", "2i", 0.2513, 0.0915, 0.5604], ["C", "2i", 0.2516, 0.9723, 0.9372], ["C", "2i", 0.2593, 0.8257, 0.6647], ["C", "2i", 0.2592, 0.9958, 0.6826], ["C", "2i", 0.2664, 0.0643, 0.8114], ["C", "2i", 0.2891, 0.2306, 0.8256], ["O", "2i", 0.0793, 0.4395, 0.2779], ["O", "2i", 0.221, 0.6925, 0.222], ["O", "2i", 0.3074, 0.4958, 0.3944], ["O", "2i", 0.417, 0.4316, 0.1689], ["N", "2i", 0.2465, 0.9806, 0.467], ["N", "2i", 0.2514, 0.8163, 0.5315], ["N", "2i", 0.2651, 0.0818, 0.0292], ["N", "2i", 0.2883, 0.2415, 0.9602], ["H", "2i", 0.2347, 0.8526, 0.9574], ["H", "2i", 0.2494, 0.2143, 0.5433], ["H", "2i", 0.2497, 0.7131, 0.4906], ["H", "2i", 0.264, 0.7303, 0.7332], ["H", "2i", 0.3016, 0.3428, 0.9992], ["H", "2i", 0.3031, 0.323, 0.754], ["Cl", "2i", 0.2562, 0.5148, 0.2658]]}}, "values": {"formation_energy_eV_per_atom": -0.031, "energy_above_hull_meV_per_atom": 611, "cohesive_energy_eV_per_atom": 4.36, "band_gap_eV": 3.79, "gap_is_direct": false, "least_direct_gap_eV": 3.93, "density_g_per_cm3": 2.4, "volume_Å3_per_atom": 10.75, "magnetic_order": "none", "covalent_groups_of_non_metals_per_formula_unit": {"C6H6N4": 1, "ClO4": 1}, "dimensions_of_bonding": 1, "is_polar": false, "nearest_neighbours_Å": {"N–H": 1.02, "C–H": 1.08, "C–N": 1.33, "C–C": 1.39, "O–Cl": 1.44, "Ag–N": 2.11}, "neighbours": {"Ag": "2 N at 2.11 Å (178° apart) and 2 O at 2.78 and 2.90 Å [AgN₂O₂, with angles of 86 to 178°; 1 more O at 3.34 Å]", "C1, C2, C3 and C6": "1 H at 1.08 Å, 1 N at 1.33 to 1.34 Å and 1 C at 1.39 to 1.41 Å (N–C–C 107 to 111°)", "C4 and C5": "3 C at 1.39 to 1.44 Å", "O1 and O2": "1 Cl at 1.44 Å and 1 Ag at 2.78 to 2.90 Å (Cl–O–Ag 108 to 140°)", "O3 and O4": "1 Cl at 1.46 Å", "N1 and N3": "1 C at 1.33 Å, 1 N at 1.34 to 1.35 Å (C–N–N 106°) and 1 Ag at 2.11 Å", "N2 and N4": "1 H at 1.02 Å, 1 C at 1.34 Å and 1 N at 1.34 to 1.35 Å (C–N–N 112°)", "H1, H2, H4 and H6": "1 C at 1.08 Å", "H3 and H5": "1 N at 1.02 Å, facing 1 O at 1.88 to 1.95 Å (N–H···O 153 to 168°)", "Cl": "4 O (2 at 1.44 and 2 at 1.46 Å)"}, "shortest_distances_of_other_pairs_Å": {"Ag–C": 3.13}, "lowest_mixture_of_other_formulas": [{"formula": "C3H3O3N3", "space_group": "C2/c", "share_of_atoms": 0.606, "formation_energy_eV_per_atom": -0.711, "structure_is_from": "the Materials Project"}, {"formula": "NH4Cl", "space_group": "P-43m", "share_of_atoms": 0.182, "formation_energy_eV_per_atom": -0.706, "structure_is_from": "the Materials Project"}, {"formula": "C", "share_of_atoms": 0.106}, {"formula": "CO2", "space_group": "Pa-3", "share_of_atoms": 0.045, "formation_energy_eV_per_atom": -1.384, "structure_is_from": "the Materials Project"}, {"formula": "AgCl", "space_group": "Fm-3m", "share_of_atoms": 0.03, "formation_energy_eV_per_atom": -0.673, "structure_is_from": "the Materials Project"}, {"formula": "Ag", "share_of_atoms": 0.03}], "energy_above_that_mixture_meV_per_atom": 611}, "measured": ["The calculation began from the structure of COD 4330361 (doi:10.1021/ic3011635).", "Measured: volume 11.52 Å³/atom (298 K, diffraction)."], "notes_on_the_results": {"notes": ["DFT reaches this structure both by itself and after a learned potential has taken the relaxation's first steps. No distortion of lower symmetry was looked for, except any that an order of spins or orbitals brings, so the crystal may be unstable against one.", "Its volume ends 7% smaller than in the measured structure from which it began. The calculation leaves out thermal and zero-point expansion.", "Through its 2 O and 2 N, Ag shares corners with 2 Cl. Through its 4 O, Cl shares corners with 2 Ag. That count leaves out C.", "The strongest bonds, judged by their lengths, form chains and separate ClO₄ groups, and the shortest contact between those is O–H at 1.88 Å. Between atoms other than H it is Ag–O at 2.78 Å.", "The relaxed crystal is itself among the listed phases, and the Materials Project or the COD lists a sample in its space group.", "No moments survive from a start with parallel spins.", "The band gap is indirect, from a point near k = (0.11, 0.52, 0.01) to the zone-boundary point k = (0, 0, 0.5). The least direct gap lies at a point near k = (0.07, 0.02, −0.45). Here k is in the reciprocal axes of the conventional cell."]}, "run_times": {"relaxation_and_ground_state": ["The learned potential PET-MAD, first guess at the structure, which DFT may not use (44 atoms): 29 s on 4 vCPUs (AMD EPYC).", "r²SCAN+rVV10 single point, 2 runs (44 atoms, 18 k-points, spin-polarised): 13 s each on 16 vCPUs (AMD EPYC).", "r²SCAN+rVV10 relaxation, 4 runs (44 atoms): from 14 s (18 k-points, 5 steps) to 31 s (18 k-points, 13 steps) on 16 vCPUs (AMD EPYC), summing to 91 s.", "r²SCAN+rVV10 single point with band energies, 3 runs (44 atoms, 18 k-points): from 11 s (bands at 15 k-points) to 28 s (bands at 114 k-points) on 16 vCPUs (AMD EPYC), summing to 59 s.", "Together these used 49 vCPU-minutes."]}}